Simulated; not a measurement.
{"formula": "Ag2CuPuCl8", "space_group": "P-1", "property": "Bader charges", "method": {"name": "r²SCAN+U+rVV10 (U = 3 eV on Cu), with Bader's analysis of the density", "program": "our DFT code", "known_error": "In our tests on over 100 crystals, our DFT code's and VASP's mean charges of an element differed by 0.01 e in the median, and by about 0.3 e at most, in perchlorates, where our DFT code's match a calculation with all the electrons."}, "notes": ["Sites are numbered by element in the order of the structure's list, and are given only where an element's atoms differ by 0.05 e or more.", "A Bader charge is not an oxidation state: in a salt it's usually smaller, and in an alloy it also counts how the atoms share the space.", "Our own script averages the atoms' charges, and gives any maximum of the density on a bond between two like atoms of a non-metal or metalloid to those atoms.", "The values leave out spin–orbit coupling.", "The remaining notes are on the crystal's structure and ground state.", "A partly filled 5f shell has several states in r²SCAN, and a calculation can end in one that is up to 0.1 eV per atom above the lowest, with another gap and another ranking of the magnetic orders.", "r²SCAN puts the filled 5f levels of plutonium too high and the empty ones too low, so the real gap may be much wider than r²SCAN's, as it was by 1.5 to 2 eV in our tests of three dioxides.", "r²SCAN+U+rVV10 can choose the wrong magnetic order, or give one to a crystal that really has none.", "Where Cu is beyond divalent, the gap and the moments can be false: r²SCAN with a U gave both to LaCuO₃, whose films are paramagnetic metals (Wang et al., arXiv:2504.07369, 2025)."], "caution": "The crystal's structure or ground state is in some doubt; see the notes after the results.", "values": {"mean_charges_e": {"Ag": 0.7, "Cu": 0.98, "Pu": 2.23, "Cl": -0.58}, "charges_of_unlike_sites_e": {"Cl1": -0.57, "Cl2": -0.6, "Cl3": -0.55, "Cl4": -0.59}, "mean_basin_volumes_Å3": {"Ag": 18.5, "Cu": 11.1, "Pu": 18.3, "Cl": 27.6}}, "structure": {"cell": {"a": 6.005, "b": 6.265, "c": 7.662, "alpha": 87.71, "beta": 88.53, "gamma": 86.21}, "sites": [["Ag", "2i", 0.5033, 0.5114, 0.2253], ["Cu", "1a", 0, 0, 0], ["Pu", "1b", 0, 0, 0.5], ["Cl", "2i", 0.2141, 0.1504, 0.7667], ["Cl", "2i", 0.2555, 0.1546, 0.256], ["Cl", "2i", 0.2303, 0.6907, -0.0014], ["Cl", "2i", 0.257, 0.6509, 0.5018]], "relaxed_in": "r²SCAN+U+rVV10 (U = 3 eV on Cu)", "starting_structure": "a calculated one from the Alexandria database"}, "ground_state": {"method": "r²SCAN+U+rVV10", "program": "our DFT code", "energy_above_hull_meV_per_atom": 36, "magnetic_order": "antiferromagnetic"}, "notes_on_the_results": {"notes": ["The remaining notes are on the crystal's structure and ground state.", "The crystal's relaxation moved far from the starting structure.", "The ground state's moments on plutonium are the spins alone, without the orbital moments that spin–orbit coupling brings. The real moments on plutonium, and their order, may be quite different, or they may vanish."]}, "run_times": {"this_property": ["Our DFT code, r²SCAN+U+rVV10 single point with Bader charges (24 atoms, 72 k-points, spin-polarised): 3.2 min on 16 vCPUs (Intel Xeon)."]}}